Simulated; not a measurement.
{"formula": "BaAu2GeTe4", "space_group": "I222", "property": "surface energy and work function", "of": {"face": "(0 0 1)", "termination": "AuTe2, with BaGe at 1.48 Å beneath it as cut"}, "method": {"name": "r²SCAN+rVV10 on a slab", "program": "dft", "known_error": "In our r²SCAN tests, work functions were 0.2 eV too low on average and up to 0.7 (37 faces of 16 crystals), and five elements' mean surface energies within 21% of measurement; compounds' are untested."}, "notes": ["The surface stress is rough: in our test on one face of a metal, it went from 0.8 to 1.9 N/m with the mesh and the thickness.", "The cut breaks 6.7 Ba–Te (3.59 Å) bonds per nm², besides 6.7 Au–Te (3.33 Å) contacts, for the two new faces together.", "The slab is bare and stoichiometric. A learned potential (PET-OMat) chose its cut and starting positions, from which r²SCAN+rVV10 relaxed it. A reconstruction may have been missed, and no other thickness was tried.", "The values leave out spin–orbit coupling."], "caution": "Some of these results are doubtful; see the notes after them.", "values": {"surface_energy_J_per_m2": 0.37, "work_function_eV": null, "tensile_surface_stress_averaged_over_directions_N_per_m": 0.8, "outer_atoms_move_out_from_slab_middle_A": {"Au": 0.02, "Te": 0.09}}, "structure": {"cell": {"a": 7.24, "b": 8.276, "c": 8.766}, "sites": [["Ba", "2a", 0, 0, 0], ["Au", "4j", 0, 0.5, 0.167], ["Ge", "2c", 0, 0, 0.5], ["Te", "8k", 0.2067, 0.1847, 0.6704]], "relaxed_in": "r²SCAN+rVV10", "starting_structure": "a calculated one from the Alexandria database", "slab": {"atoms": 24, "thickness_A": 13.1, "surface_cell": {"a": 7.24, "b": 8.28, "gamma": 90.0}}}, "ground_state": {"method": "r²SCAN+rVV10", "program": "dft", "energy_above_hull_meV_per_atom": 44, "magnetic_order": "none"}, "notes_on_the_results": {"notes": ["The crystal has next to no gap, but the slab has one of 0.48 eV, and its Fermi level is taken at the middle of that. So its levels are unreliable, and aren't given as values.", "The atoms of so soft a crystal can stay where the learned potential left them, with forces under the limit, so the outer atoms' moves are unsure.", "The remaining notes are on the crystal's structure and ground state.", "The ground state's bands, in r²SCAN+rVV10, touch or overlap only slightly, and that functional can close a real gap."]}, "run_times": {"this_property": ["The learned potential PET-OMat, first guess at the structure, which DFT may not use (8 atoms): 9 s on 4 vCPUs (AMD EPYC).", "The learned potential PET-OMat, screening and relaxations of candidate slabs, 3 runs (at most 112 atoms): from 35 s (1 face) to 5.0 min (12 faces) on 16 vCPUs, summing to 6.7 min.", "r²SCAN+rVV10 relaxation in a fixed cell, 4 runs (cell with vacuum): from 30 s (24 atoms, 25 k-points, 4 steps) to 3.6 min (24 atoms, 36 k-points, 7 steps) on 16 vCPUs, summing to 7.7 min.", "r²SCAN+rVV10 single point, 8 runs: from 17 s (8 atoms, 704 k-points) to 3.9 min (16 atoms, 440 k-points) on 16 vCPUs, summing to 12 min.", "r²SCAN+rVV10 single point with band energies, 3 runs (cell with vacuum): from 47 s (24 atoms, 56 k-points, bands at 16 k-points) to 14 min (48 atoms, 40 k-points, bands at 17 k-points) on 16 vCPUs, summing to 16 min.", "Together these used 11 vCPU-hours.", "These runs were for 4 cuts of its faces together."]}}